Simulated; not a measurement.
{"formula": "LiLa2TaO6", "space_group": "P2_1/c", "property": "large polarons", "method": {"name": "r²SCAN, by Fröhlich's model and Feynman's solution of it, from the band masses, the Born charges and the vibrations at Γ", "program": "dft", "known_error": "In our tests on six simple semiconductors and halides, the electrons' coupling lay within 20% of the value that follows from measurements in five (listed by Devreese, arXiv:cond-mat/0004497) and was half of it in CuCl (whose measured phonon we took from memory), and holes, edges of d or f bands and compounds of Pb, Bi or Po weren't tested."}, "notes": ["Spin–orbit coupling is left out. Where an edge is made of the levels of Ta, other than s levels, it can change that carrier's mass severalfold, and the other values change with the mass.", "Masses are in electron masses, at the polar phonons' energy from each band edge, and α is the Fröhlich coupling. The model leaves out short-range forces, which can trap a carrier whatever its α.", "Here k is in the reciprocal vectors of the cell that is given.", "The remaining notes are on the crystal's structure and ground state.", "In a wide-gap oxide of Ti, V, Nb, Ta, Mo or W, the gap in r²SCAN is typically 0 to 15% below the measured edge of absorption, by our tests."], "values": {"electron_frohlich_coupling": 4.66, "electron_polaron_binding_meV": 337, "electron_polaron_mass_m_e": 12, "hole_frohlich_coupling": null, "hole_polaron_binding_meV": null, "hole_polaron_mass_m_e": null, "mean_longitudinal_polar_phonon_meV": 68}, "structure": {"cell": {"a": 5.625, "b": 5.774, "c": 9.723, "beta": 125.03}, "sites": [["Li", "2a", 0, 0, 0], ["La", "4e", 0.2378, 0.0498, 0.7481], ["Ta", "2d", 0.5, 0, 0.5], ["O", "4e", 0.1684, 0.1905, 0.454], ["O", "4e", 0.26, 0.7163, 0.4478], ["O", "4e", 0.354, 0.0313, 0.2602]], "relaxed_in": "r²SCAN", "starting_structure": "a calculated one from the Open Quantum Materials Database"}, "ground_state": {"method": "r²SCAN", "program": "dft", "energy_above_hull_meV_per_atom": 3, "magnetic_order": "none"}, "notes_on_the_results": {"notes": ["ε∞ is 4.42 and ε₀ is 30.5, and 1/ε∞ − 1/ε₀, as a mean over directions, is 0.194. The longitudinal polar modes that screen most lie between 55 and 81 meV.", "Electrons, at Γ: the conductivity mass is 3.0, and α uses ⟨√m⟩² = 2.8. Summed over the polar modes, α is 4.66, and with a mean phonon of 68 meV the length √(ħ/2mω) is 4.5 Å. The polaron is bound by 337 meV, and its mass is 12. With the band's anisotropy, the coupling adds to the polaron's mass, to first order, as α = 5.28 would in a round band. By direction and band, the masses run from about 1.4 to 6.0 or more, so one mass stands for them only roughly. So heavy a carrier, with so short a length, may really be a small polaron, which this model doesn't describe. The band is no ellipsoid, and by a rough estimate its warping could change the polaron's mass by a tenth to a fifth. Another valley at the zone-boundary point k = (0.5, 0, 0), 0.08 eV further from the gap, is left out.", "Holes, at a point near k = (0, 0.47, 0): the conductivity mass is 4.2, and α uses ⟨√m⟩² = 4.9, over 2 bands. Summed over the polar modes, α is 6.13, and with a mean phonon of 68 meV the length √(ħ/2mω) is 3.4 Å. The polaron is bound by 467 meV, and its mass is 59. With the band's anisotropy, the coupling adds to the polaron's mass, to first order, as α = 8.22 would in a round band. The bands' mixing, which is left out, would make the polaron heavier. By direction and band, the masses run from about 1.3 to 30 or more, so one mass stands for them only roughly. The polaron's binding and mass are unsure, since so strongly coupled a carrier may well trap itself and hop, which a large polaron's model doesn't describe. Many carriers would lie further from the edge than the band was followed, so the conductivity mass and the polaron's mass are rough. None of these numbers for the holes counts as a value, since in some directions their band turns back short of the energy at which its mass is fitted, so that the fitted masses jump from one direction to the next, and since in r²SCAN another valley at the zone-boundary point k = (0.5, 0, 0), or a flat stretch of the band, lies within 0.05 eV of their edge, and the model leaves that out.", "Each band within 0.12 eV of an edge is calculated out to 0.4 Å⁻¹ from it, and interpolated smoothly between the calculated directions. The conductivity mass is from the carriers' mean squared speed in those bands, by Boltzmann's weights. Their kT is set to two fifths of the phonons' energy, so that a parabolic band's current would be carried at that energy.", "For the coupling and the range of masses, a band is taken as a parabola in each direction, which understates α and the polaron's mass where it flattens further out. Where it doesn't reach the phonons' energy, the parabola is fitted where it comes nearest to that, and is rough. In the coupling, a split-off band counts by its Boltzmann factor at 300 K, or is left out if it's over 0.04 eV away and flat in some direction. A polaron's mass is the conductivity mass times the factor that Feynman's whole solution gives for the ellipsoid that best fits its band."]}, "run_times": {"this_property": ["r²SCAN DFPT Γ-point phonons, permittivity and Born charges with their ground state (20 atoms, 36 k-points, further k-points of its own for the field's response): 46 s on 16 vCPUs (AMD EPYC).", "r²SCAN single point with band energies, 2 runs (20 atoms, 36 k-points): 13 s (bands at 105 k-points) and 16 s (bands at 197 k-points) on 16 vCPUs (AMD EPYC).", "r²SCAN single point with band energies, 7 runs (20 atoms, 36 k-points): from 10 s (bands at 1 k-point) to 17 s (bands at 30 k-points) on 4 vCPUs (AMD EPYC), summing to 96 s.", "Together these used 26 vCPU-minutes."]}}